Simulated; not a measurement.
{"formula": "Pd7Bi", "space_group": "Fm-3m", "property": "relaxed structure and formation energy", "method": {"name": "r²SCAN", "program": "dft", "known_error": "On alloys and other crystals with few anions or none in our tests, it missed measured formation enthalpies by 0.05 eV per atom and volumes by 1.5% on average. Its competing phases and elements may have used any of our builds. Put on one zero, their energies agreed within 0.13 meV per atom in nine of ten, but about one magnetic run in fifty ended in another state."}, "notes": ["A learned potential took the relaxation's first steps, and DFT finished it. No distortion of lower symmetry was looked for, except any that an order of spins or orbitals brings, so the crystal may be unstable against one.", "The values with spin–orbit coupling rest on a further run, with no atom moved. All the others leave it out. In our tests on four compounds of Pb, formation energies lay 0.12 eV per atom below measured enthalpies on average without the coupling, and 0.03 below with it.", "The hull is built from a list of measured and predicted phases of these elements, in the same method. Most of those were relaxed by a learned potential and then loosely by DFT, which in a few left the potential's cell as it was.", "In our tests the cohesive energies of 22 transition metals missed by 0.4 eV per atom on average, and a compound carries its elements' errors in proportion.", "Without spin–orbit coupling, which lowers free atoms of Tl, Pb, Bi and Po, the cohesive energy is too high.", "The states at the Fermi level are averaged over about 0.1 eV.", "A label such as Pd1 counts that element's sites, in the structure's order.", "The formation energy is relative to fcc Pd (ferromagnetic in r²SCAN, unlike the real metal; the moments lower that metal by about 10 meV per Pd atom) and rhombohedral Bi.", "Our list of phases has no other structure of this formula, so none was compared.", "This is the lowest state found from seven collinear starts."], "structure": {"cell": {"a": 7.998}, "sites": [["Pd", "4a", 0, 0, 0], ["Pd", "24d", 0, 0.25, 0.25], ["Bi", "4b", 0.5, 0.5, 0.5]], "relaxed_in": "r²SCAN", "before_relaxation": {"source": "a calculated one from the Open Quantum Materials Database", "space_group": "Fm-3m", "cell": {"a": 8.054}, "sites": [["Pd", "4a", 0, 0, 0], ["Pd", "24d", 0, 0.25, 0.25], ["Bi", "4b", 0.5, 0.5, 0.5]]}}, "values": {"formation_energy_eV_per_atom": -0.141, "energy_above_hull_meV_per_atom": 9, "cohesive_energy_eV_per_atom": 4.01, "band_gap_eV": 0.0, "states_at_fermi_level_per_eV_per_atom": 1.18, "unenhanced_sommerfeld_coefficient_mJ_per_K2_per_mol_of_atoms": 2.78, "density_g_per_cm3": 12.38, "volume_Å3_per_atom": 15.99, "magnetic_order": "none", "formation_energy_with_spin_orbit_eV_per_atom": -0.111, "band_gap_with_spin_orbit_eV": 0.0, "states_at_fermi_level_with_spin_orbit_per_eV_per_atom": 1.12, "dimensions_of_bonding": 3, "is_polar": false, "nearest_neighbours_Å": {"Pd–Bi": 2.83, "Pd–Pd": 2.83}, "neighbours": {"Pd1": "12 Pd at 2.83 Å [cuboctahedron]", "Pd2": "10 Pd at 2.83 Å and 2 Bi at 2.83 Å [cuboctahedron]", "Bi": "12 Pd at 2.83 Å [cuboctahedron]"}, "lowest_mixture_of_other_formulas": [{"formula": "Pd13Bi2", "space_group": "P-1", "share_of_atoms": 0.938, "formation_energy_eV_per_atom": -0.161, "structure_is_from": "our own calculations"}, {"formula": "Pd", "share_of_atoms": 0.062}], "energy_above_that_mixture_meV_per_atom": 9}, "notes_on_the_results": {"notes": ["The relaxed crystal is itself among the listed phases, one from OQMD."]}, "run_times": {"relaxation_and_ground_state": ["The learned potential PET-MAD, first guess at the structure, which DFT may not use (8 atoms): 14 s on 4 vCPUs (AMD EPYC).", "r²SCAN single point, 16 runs (8 atoms): from 6 s (7×7×7 k-mesh, light settings) to 24 s (9×9×9 k-mesh, spin-polarised) on 4 vCPUs (AMD EPYC), summing to 3.3 min.", "r²SCAN single point, 3 runs (16 atoms, spin-polarised, light settings): from 11 s (216 k-points) to 13 s (256 k-points) on 16 vCPUs (AMD EPYC), summing to 36 s.", "r²SCAN relaxation (8 atoms, 7×7×7 k-mesh, 5 steps): 10 s on 4 vCPUs (AMD EPYC).", "r²SCAN single point with band energies (8 atoms, 7×7×7 k-mesh, bands at 72 k-points): 12 s on 4 vCPUs (AMD EPYC).", "r²SCAN single point with density of states (8 atoms, 5×5×5 k-mesh, 10×10×10 k-mesh for the density of states): 9 s on 4 vCPUs (AMD EPYC).", "r²SCAN+SOC single point with density of states (8 atoms, 5×5×5 k-mesh, 10×10×10 k-mesh for the density of states): 10 s on 16 vCPUs (AMD EPYC).", "Together these used 29 vCPU-minutes."]}}